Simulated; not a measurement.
{"formula": "Rb4HgBi2", "space_group": "R-3m", "property": "phonon spectrum", "method": {"name": "harmonic phonons by finite displacements in r²SCAN+rVV10", "program": "The DFT code for the forces and phonopy 4.13 for the interpolation, with our own scripts for the force constants and sums", "known_error": "In our tests of r²SCAN on insulators without moments, the highest optical frequency at Γ, without any longitudinal shift, was typically 1.3% from the measured one (91 crystals) and the entropy at 298 K 1.2% (62), with nine in ten within about 6 and 4%, but one soft polar mode was 30% too low."}, "notes": ["The force constants are from frozen waves at 4 distinct wavevectors, on a superlattice that is at least 12 Å across.", "The LO–TO splitting is from Born charges and ε∞ found by perturbation theory with r²SCAN.", "The optical frequencies at Γ are without the shift of the longitudinal modes.", "The sums over the modes are given whether or not the crystal survives to each temperature, and leave out anharmonicity and thermal expansion.", "An instability between the calculated wavevectors could be missed, as could a weak one to a uniform strain.", "The Debye temperature is that of a Debye spectrum with the same mean frequency, and can lie far from the usual one, which rests on the sound waves.", "The dispersion's lines are in the reciprocal axes of the conventional cell, and run from Γ up to the wave that doubles the primitive cell. A point with * is interpolated, which is least sure for the lowest branches, and can make a real mode imaginary. At ζ = 0 the longitudinal modes have their shift for that direction.", "Wavevectors q are in the reciprocal axes of the conventional cell.", "The vibrations are calculated without spin–orbit coupling, which can shift them with such heavy atoms.", "The remaining notes are on the crystal's structure and ground state.", "The ground state's two gaps alone don't show whether spin–orbit coupling has inverted the bands.", "Without spin–orbit coupling, the gap in r²SCAN+rVV10 of a compound of Pb, Bi or Po can be far wider than the real one, as it is in PbTe and Bi₂Te₃.", "With spin–orbit coupling a gap in r²SCAN+rVV10 is usually too narrow, unless the bands are inverted, so it needn't be nearer the real one than the gap without."], "structure": {"cell": {"a": 6.275, "c": 30.921}, "sites": [["Rb", "6c", 0, 0, 0.2076], ["Rb", "6c", 0, 0, 0.3792], ["Hg", "3a", 0, 0, 0], ["Bi", "6c", 0, 0, 0.0886]], "relaxed_in": "r²SCAN+rVV10", "starting_structure": "a calculated one from the Open Quantum Materials Database"}, "values": {"has_imaginary_modes": false, "highest_frequency_cm-1": 168, "optical_frequencies_at_gamma_cm-1": [16, 16, 41, 42, 42, 44, 65, 65, 66, 69, 70, 70, 71, 71, 74, 74, 107, 162], "highest_longitudinal_frequency_at_gamma_cm-1": 168, "frequencies_at_zone_boundary_cm-1": {"q = (0, 0, 3/2)": [10, 10, 12, 12, 30, 42, 42, 43, 44, 64, 66, 66, 67, 67, 67, 73, 73, 74, 74, 111, 167], "q = (1/2, 0, 1/2)": [18, 25, 28, 31, 35, 40, 41, 46, 52, 54, 58, 59, 60, 67, 71, 77, 77, 78, 78, 105, 160], "q = (0, 1/2, 1)": [24, 26, 28, 31, 35, 40, 42, 46, 52, 53, 56, 56, 65, 68, 69, 73, 74, 80, 80, 106, 161]}, "dispersion_cm-1": {"(ζ, 0, 0)": {"ζ = 0": [0, 0, 0, 16, 16, 41, 42, 42, 44, 65, 65, 66, 69, 70, 71, 71, 74, 74, 83, 107, 162], "ζ = 3/8*": [16, 23, 26, 31, 34, 38, 40, 44, 54, 55, 58, 61, 61, 64, 71, 76, 76, 78, 80, 105, 160], "ζ = 3/4*": [17, 21, 22, 29, 32, 33, 41, 42, 51, 57, 58, 63, 66, 67, 69, 73, 74, 78, 80, 107, 163], "ζ = 9/8*": [12, 15, 16, 20, 26, 38, 42, 42, 47, 61, 63, 64, 67, 68, 70, 73, 73, 76, 76, 109, 166], "ζ = 3/2": [24, 26, 28, 31, 35, 40, 42, 46, 52, 53, 56, 56, 65, 68, 69, 73, 74, 80, 80, 106, 161]}, "(ζ, ζ, 0)": {"ζ = 0": [0, 0, 0, 16, 16, 41, 42, 42, 44, 65, 65, 66, 69, 70, 71, 71, 74, 74, 83, 107, 162], "ζ = 1/6*": [13, 21, 25, 30, 32, 33, 40, 42, 53, 57, 58, 61, 65, 68, 69, 75, 76, 78, 82, 106, 161], "ζ = 1/4*": [18, 29, 30, 32, 34, 39, 39, 44, 53, 53, 55, 60, 61, 69, 70, 73, 77, 79, 80, 105, 160], "ζ = 1/3*": [22, 32, 33, 34, 35, 35, 40, 49, 50, 51, 54, 59, 60, 69, 69, 75, 77, 78, 79, 105, 160], "ζ = 1/2": [24, 26, 28, 31, 35, 40, 42, 46, 52, 53, 56, 56, 65, 68, 69, 73, 74, 80, 80, 106, 161]}, "(0, 0, ζ)": {"ζ = 0": [0, 0, 0, 16, 16, 42, 42, 44, 44, 65, 65, 66, 70, 70, 71, 71, 74, 74, 76, 107, 168], "ζ = 3/8*": [3, 3, 10, 16, 16, 42, 42, 44, 44, 65, 65, 66, 69, 69, 71, 71, 74, 74, 74, 107, 168], "ζ = 3/4*": [6, 6, 15, 15, 20, 42, 42, 43, 44, 65, 65, 66, 68, 68, 71, 72, 72, 74, 74, 109, 167], "ζ = 9/8*": [8, 8, 13, 13, 27, 42, 42, 43, 44, 65, 66, 66, 67, 67, 68, 73, 73, 74, 74, 110, 167], "ζ = 3/2": [10, 10, 12, 12, 30, 42, 42, 43, 44, 64, 66, 66, 67, 67, 67, 73, 73, 74, 74, 111, 167]}}, "density_of_states": {"bin_width_cm-1": 10, "percent_of_modes": [0, 4, 10, 14, 10, 14, 17, 18, 3, 0, 5, 0, 0, 0, 0, 0, 5]}, "mean_frequency_cm-1": 60, "mean_frequency_by_element_cm-1": {"Rb": 59, "Hg": 63, "Bi": 59}, "debye_temperature_of_the_mean_frequency_K": 114, "widest_gap_cm-1": 49, "branch_groups": [{"branches": 19, "range_cm-1": [0, 83], "kinetic_energy_percent": {"Rb": 63, "Bi": 25, "Hg": 12}}, {"branches": 1, "range_cm-1": [105, 111], "kinetic_energy_percent": {"Bi": 94}}, {"branches": 1, "range_cm-1": [160, 168], "kinetic_energy_percent": {"Hg": 64, "Bi": 35}}], "zero_point_energy_meV_per_atom": 11.1, "vibrational_free_energy_meV_per_atom": {"50 K": 7, "100 K": -7, "200 K": -50, "298 K": -106, "600 K": -323, "1000 K": -670}, "vibrational_entropy_J_per_K_mol_atoms": {"50 K": 18.2, "100 K": 33.1, "200 K": 49.7, "298 K": 59.5, "600 K": 76.9, "1000 K": 89.6}, "isochoric_heat_capacity_J_per_K_mol_atoms": {"50 K": 19.4, "100 K": 23.2, "200 K": 24.5, "298 K": 24.7, "600 K": 24.9, "1000 K": 24.9}, "isochoric_specific_heat_at_298_K_J_per_g_K": 0.18, "mean_on_site_force_constant_N_per_m": {"Rb": 19, "Hg": 80, "Bi": 61}, "rms_displacement_along_one_axis_at_298_K_Å": {"Rb": 0.21, "Hg": 0.185, "Bi": 0.188}, "rms_displacement_along_one_axis_at_0_K_Å": {"Rb": 0.063, "Hg": 0.047, "Bi": 0.046}, "rms_displacement_by_axis_at_298_K_Å": {"Rb": {"c": 0.23, "perpendicular to c": 0.199}, "Hg": {"c": 0.172, "perpendicular to c": 0.191}, "Bi": {"c": 0.171, "perpendicular to c": 0.197}}}, "ground_state": {"method": "r²SCAN+rVV10", "program": "dft", "energy_above_hull_meV_per_atom": 0, "magnetic_order": "none"}, "notes_on_the_results": {"notes": ["The zone's boundary is listed only where a wave doubles the cell. The softest mode there has 64% of its kinetic energy on Bi and 36% on Rb, and moves the atoms mostly perpendicular to c."]}, "run_times": {"this_property": ["r²SCAN+rVV10 single point (7 atoms, 200 k-points): 28 s on 4 vCPUs (Intel Xeon).", "r²SCAN+rVV10 single point, 28 runs: from 8 s (7 atoms, 200 k-points) to 82 s (14 atoms, 100 k-points) on 16 vCPUs, summing to 18 min.", "r²SCAN DFPT permittivity and Born charges with their ground state (7 atoms, 108 k-points, further k-points of its own for the field's response): 35 s on 16 vCPUs (Intel Xeon).", "phonopy, phonon spectrum and thermal properties from given force constants (7 atoms): 3 s on 4 vCPUs (Intel Xeon).", "phonopy, phonon density of states from given force constants (7 atoms): 2 s on 4 vCPUs (Intel Xeon).", "phonopy, phonon dispersion from given force constants (7 atoms): 3 s on 4 vCPUs (Intel Xeon).", "Together these used 5.0 vCPU-hours."]}}